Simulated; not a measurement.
{"formula": "Rb3Ac2BiS6", "space_group": "C2/m", "property": "point defect", "of": {"defect": "Ac on Rb's site", "site": ["Rb", "4g", 0, 0.3337, 0]}, "method": {"name": "r²SCAN+rVV10 supercell at one k-point, searched from several starting structures in PBEsol, corrected for its size, and set against HSE06's band edges", "program": "VASP 6.6.1, with our DFT code for the band edges and the permittivity, and pydefect 0.10.1 for the correction", "known_error": "This sort of defect wasn't checked systematically, but donors' levels deeper than 0.1 eV were 0.4 eV from measured ones on average, and anion vacancies' 0.6 eV; formation energies were 0.5 eV off for Schottky and Frenkel pairs, nearly all in halides, and a like calculation of neutral oxygen vacancies was 0.8 eV off."}, "notes": ["Charges from +2 to 0 were calculated, in a supercell of 48 atoms whose images lie 11.8 Å apart. There, at one mean-value k-point, away from Γ, VASP relaxed twelve defect structures with PBEsol, and then, with r²SCAN+rVV10, the best at each charge that the defect held. A relaxation stops, often at its first step in the second functional, once it is predicted to gain under 4 meV more in the first or 8 meV in the second, and that gain is counted. One that runs out of steps may have up to 50 meV left. The size correction (after Kumagai and Oba) uses a static permittivity of 9 to 22 by axis. Of two sites it is on the one that is lowest at a charge of +2, by 0.01 eV in PBEsol. Its other charges were started only there, and on another site its levels may differ.", "Only the nearest neighbours are listed, so longer bonds may be left out. In such a compound of Bi, HSE06's gap may be too wide as well as too narrow, and the levels' depths err with it. The edges' error also passes into the formation energies of charged states, and of those with a shallow or localised carrier.", "The remaining notes are on the crystal's structure and ground state.", "Without spin–orbit coupling, the gap in r²SCAN+rVV10 of a compound of Pb, Bi or Po can be far wider than the real one, as it is in PbTe and Bi₂Te₃.", "With spin–orbit coupling a gap in r²SCAN+rVV10 is usually too narrow, so it needn't be nearer the real one than the gap without."], "caution": "Some of these results are doubtful; see the notes after them.", "values": {"host_band_gap_eV": 3.76, "stable_charges": [2, 1, 0], "further_charges_may_be_stable": true, "transition_levels": [{"charges": "+2/+1", "above_valence_band_eV": 2.39, "below_conduction_band_eV": 1.37, "kind": "electron localised at the defect"}, {"charges": "+1/0", "above_valence_band_eV": null, "below_conduction_band_eV": null}], "formation_energy_with_fermi_level_at_valence_band_top_eV": {"+2": -2.83, "+1": -0.43, "0": 2.57}, "formation_energy_with_fermi_level_in_mid_gap_eV": 0.93, "growth_for_these_energies": {"favours_the_defect": "most", "chemical_potentials_from_elements_at_0_K_eV": {"Ac": -5.0, "Rb": -1.88}, "in_equilibrium_with": ["elemental Bi", "solid RbAcS₂ (structure by analogy)", "solid RbBiS₂ from the Materials Project", "solid Ac₂S₃ (structure by analogy)"]}, "opposite_growth": {"chemical_potentials_from_elements_at_0_K_eV": {"Ac": -6.13, "Rb": -1.95}, "in_equilibrium_with": ["solid RbAcS₂ (structure by analogy)", "solid RbBiS₂ from the Materials Project", "solid Rb₂S₃ from the Materials Project", "solid Rb₃BiS₃ (structure by analogy)"], "adds_to_formation_energy_eV": 1.06}, "unpaired_electrons": {"+2": 0, "+1": 1, "0": 0}, "capture_of_a_carrier": {"charge_before": 1, "captures": "hole", "zero_phonon_line_eV": 2.39, "relaxation_energy_eV": 0.97, "mean_phonon_energy_meV": 19, "huang_rhys_factor": 49.9, "classical_barrier_to_nonradiative_capture_eV": 0.53, "emission_peak_if_radiative_eV": 1.43, "emission_width_at_300_K_eV": 0.54}}, "structure": {"cell": {"a": 7.508, "b": 13.004, "c": 8.04, "beta": 108.14}, "sites": [["Rb", "2a", 0, 0, 0], ["Rb", "4g", 0, 0.3337, 0], ["Bi", "2d", 0, 0.5, 0.5], ["Ac", "4h", 0, 0.1667, 0.5], ["S", "4i", 0.2467, 0, 0.7055], ["S", "8j", 0.2295, 0.3391, 0.7059]], "relaxed_in": "r²SCAN+rVV10", "starting_structure": "a calculated one from the Alexandria database"}, "ground_state": {"method": "r²SCAN+rVV10", "program": "our DFT code", "energy_above_hull_meV_per_atom": 3, "magnetic_order": "none"}, "notes_on_the_results": {"notes": ["Aligned by the mean electrostatic potential, HSE06's valence-band top lies 0.28 eV below r²SCAN+rVV10's, and its conduction-band bottom 0.22 eV above r²SCAN+rVV10's, whose gap is 3.26 eV with the supercell's settings. These values leave out spin–orbit coupling, which narrows the ground state's gap by 0.53 eV. Unless it is said below, a deep level stays put while those edges move, so its depth changes by that edge's shift.", "At the level (+2/+1) the electron is localised on a single Bi (one with 5 S neighbours). Its energy is taken from the orbital that it fills, in the distorted cell with that orbital empty, since r²SCAN would spread it out, and moves with the conduction-band bottom from r²SCAN to HSE06. The level (+1/0) isn't settled, since if the localised electron comes out too deep, it comes out too near the conduction band. The crossing (+2/0) doesn't depend on that, and lies 2.70 eV above the valence-band top.", "At a charge of +2, it has 6 S at 3.01 to 3.13 Å, where Rb had 6 S at 3.33 to 3.43 Å. At a charge of 0, it has 6 S at 2.78 to 3.16 Å, where Rb had 6 S at 3.33 to 3.43 Å, and lies 0.3 Å off the site, and one S atom has moved 1.0 Å towards the defect's site. At a charge of +1 the defect has the localised electron. 61% of its orbital is on one Bi, with 22% in all on two S nearby. The Bi's 5 bonds to S, of 2.65 to 2.87 Å, lengthen by between 0.00 and 0.63 Å. The Bi moves 0.23 Å relative to those neighbours.", "These energies put the crystal 3 meV per atom above its competing phases of other formulas, which is within the functional's error, so it is taken as level with them, which narrows the chemical potentials' range or fixes them.", "At a charge of +1 the defect can capture a hole from the valence-band top, which frees 2.39 eV. The atoms then move, by 5.4 amu^½ Å in mass-weighted distance, and give 0.97 eV to phonons, so the emission peaks at 1.43 eV. Of that relaxation, 0.17 eV is the correction for the cell's size, mostly for the ions' polarisation beyond it. The motion and its forces are only those within the cell. By the forces that set off that motion, the phonons' mean energy is 19 meV, and so the Huang–Rhys factor is 50. That makes the band 0.32 eV wide at half its height in the cold, and 0.54 eV at 300 K. The two states' parabolas cross 0.53 eV up, which is the classical barrier to capture without light. Any error in HSE06's gap passes into these energies. Stiff modes rule the phonons' mean energy, so the Huang–Rhys factor is a lower bound. The hole is taken from its band's edge, though by this method it first traps itself in this crystal, by 0.32 eV, which would lower the zero-phonon line by as much. In our tests in GaN, this method's emission peaks were 0.15 to 0.9 eV too low.", "No run was made at a negative charge, since the search stops where PBEsol shows no level of the defect's own for more electrons, so such a state isn't ruled out.", "These numbers aren't settled, and are only for information. Counted from the valence-band top, the runs put the level (+1/0) at 3.00 eV.", "With the Fermi level less than 1.41 eV above the valence-band top its energy is below zero, so it would form until it had pushed the Fermi level back."]}, "run_times": {"this_property": ["Our DFT code, r²SCAN single point, 2 runs (12 atoms): 9 s (3×3×3 k-mesh) and 23 s (5×5×5 k-mesh) on 4 vCPUs (AMD EPYC).", "Our DFT code, r²SCAN single point with band energies, 3 runs (12 atoms, 3×3×3 k-mesh): from 13 s (bands at 75 k-points) to 14 s (bands at 78 k-points) on 16 vCPUs (AMD EPYC), summing to 40 s.", "Our DFT code, r²SCAN single point with band energies (12 atoms, 63 k-points, bands at 4 k-points): 28 s on 4 vCPUs (AMD EPYC).", "Our DFT code, HSE06 single point with band energies (12 atoms, 18 k-points, bands at 6 k-points): 3.9 min on 16 vCPUs (AMD EPYC).", "Our DFT code, r²SCAN DFPT Γ-point phonons, permittivity and Born charges with their ground state (12 atoms, 3×3×3 k-mesh, 4×4×4 k-mesh for the field's response in a reduced basis, 384-point k-mesh for the sum of the electric susceptibility): 3.8 min on 16 vCPUs (AMD EPYC).", "pydefect, finite-size charge corrections, 13 runs: 2 to 3 s each on 4 vCPUs, summing to 29 s.", "Its runs, timed or not, include those on the perfect crystal, and any on an element, but not those behind its hull of competing phases."]}}